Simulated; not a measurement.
{"formula": "SrAg2SnSe2S2", "space_group": "C2", "property": "piezoelectric response", "method": {"name": "r²SCAN+rVV10, from the Berry phases and stresses of strained cells, the Born charges and the vibrations at Γ, at 0 K, with the response to a field in r²SCAN", "program": "dft", "known_error": "In our tests of r²SCAN on three crystals like wurtzite, d₃₃ was 2 to 20% from the measured one, and a soft crystal's coefficients, or those whose electrons' and atoms' parts largely cancel, can be much further off."}, "notes": ["The coefficients are the independent ones of one domain, in Voigt's notation, with x along a and y in the plane of a and b. e is for a held strain, and d for a free crystal. Both change sign in the inverted crystal.", "The values leave out spin–orbit coupling.", "The remaining notes are on the crystal's structure and ground state.", "r²SCAN+rVV10 puts Cu's and Ag's filled d levels too high, so such a compound's gap is typically 0.6 to 1.1 eV too narrow, and can close."], "structure": {"cell": {"a": 10.641, "b": 7.027, "c": 7.218, "beta": 132.26}, "sites": [["Ag", "4c", 0.1878, 0, 0.6705], ["Sr", "2a", 0, -0.0101, 0], ["Sn", "2b", 0, 0.5036, 0.5], ["Se", "4c", 0.1782, 0.2902, 0.8809], ["S", "4c", 0.1791, 0.6978, 0.485]], "relaxed_in": "r²SCAN+rVV10", "starting_structure": "a calculated one from the Open Quantum Materials Database"}, "values": {"largest_longitudinal_e_C_per_m2": 0.39, "largest_longitudinal_d_pC_per_N": 13.6, "largest_shear_d_pC_per_N": 39.5, "size_of_hydrostatic_d_pC_per_N": 4.7, "largest_longitudinal_g_mV_m_per_N": 91.5, "largest_thickness_coupling_k2_percent": 1.4, "largest_shear_thickness_coupling_k2_percent": 3.8, "largest_clamped_film_e31f_C_per_m2": 0.41, "largest_harvesting_figure_GPa": 1.4, "e_C_per_m2": {"e14": -0.15, "e16": 0.13, "e21": 0.07, "e22": 0.19, "e23": 0.21, "e25": -0.33, "e34": 0.02, "e36": -0.14}, "d_pC_per_N": {"d14": -10.1, "d16": 7.3, "d21": 0.6, "d22": -1.4, "d23": 5.5, "d25": -39.2, "d34": 1.1, "d36": -8.0}, "elastic_constants_GPa": {"C11": 59.2, "C12": 39.0, "C13": 25.6, "C22": 97.3, "C23": 33.6, "C33": 51.5, "C44": 15.0, "C55": 8.7, "C66": 17.1, "C15": 1.2, "C25": -3.1, "C35": 1.1, "C46": -0.1}}, "ground_state": {"method": "r²SCAN+rVV10", "program": "dft", "energy_above_hull_meV_per_atom": 25, "magnetic_order": "none"}, "notes_on_the_results": {"notes": ["The longitudinal e is largest in size along (x, y, z) = (−0.55, 0.65, 0.52), at +0.39 C/m². Of that, −0.07 comes from the electrons with the atoms held, and +0.46 from the atoms' shifts.", "A plate's most nearly longitudinal thickness vibration has a coupling k² of up to 1.4%, with the plate's normal along (x, y, z) = (−0.63, 0.54, 0.56). Along it, the static permittivity with the cell held is 16.0, and the stiffness against stretching is 62 GPa. A shear thickness vibration's k² is up to 3.8%, with the normal along (x, y, z) = (0.74, 0.67, −0.03). Its motion is along (x, y, z) = (−0.16, 0.18, 0.97), with an e of 0.23 C/m² in size and a stiffness at zero field of 11.1 GPa. The static permittivity along that normal is 13.2.", "In a film that its substrate holds in the plane, the transverse coefficient e₃₁,f, which is the charge on its faces for a stretch in the plane, is up to 0.41 C/m² in size, with the film's normal along (x, y, z) = (0.30, 0.90, 0.32). With that normal, e₃₁,f is +0.41 C/m² for a stretch along (x, y, z) = (−0.62, −0.07, 0.78), against −0.14 for one across that. Of the +0.41, 0.00 comes from the electrons with the atoms held, and +0.41 from the atoms' shifts, to which the vibration at 126 cm⁻¹ (82% S and 14% Se, by kinetic energy) gives +0.27. The harvesting figure e₃₁,f²/ε is up to 1.4 GPa, with the normal along (x, y, z) = (0.37, 0.86, 0.35), where the film's relative permittivity is 14.1.", "In size, the largest longitudinal d is 13.6 pC/N, along (x, y, z) = (−0.58, −0.58, 0.58). The largest voltage coefficient g of a plate with electrodes on its faces, which is d over the free crystal's permittivity, both along its normal, is 91.5 mV m/N, along (x, y, z) = (−0.63, 0.57, 0.53). The largest shear coefficient of any cut is 39.5 pC/N in size, with the field along b, and the shear in the plane normal to the field. The hydrostatic coefficient, which is the polarisation that an equal pressure on all sides gives, is 4.7 pC/N in size. For a field along the polar axis, in whichever sense gives the larger result, the least of the three principal strain coefficients is −16.7 pC/N."]}, "run_times": {"this_property": ["r²SCAN+rVV10 finite-difference Γ-point phonons with their ground state (8 atoms, 108 k-points): 96 s on 16 vCPUs (AMD EPYC).", "r²SCAN DFPT permittivity and Born charges with their ground state (8 atoms, 108 k-points, further k-points of its own for the field's response): 50 s on 16 vCPUs (AMD EPYC).", "r²SCAN+rVV10 single point with Berry-phase polarisation, 9 runs (8 atoms, 7×7×7 k-mesh): 13 to 27 s each on 16 vCPUs (AMD EPYC), summing to 2.9 min.", "Together these used 85 vCPU-minutes."]}}